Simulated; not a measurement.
{"formula": "KPuSn2Cl8", "space_group": "P-1", "property": "magnetic ordering temperature, exchange couplings and magnons", "method": {"name": "r²SCAN+U (U = 1 eV on Pu) fit to collinear orders' energies, with a classical Monte Carlo", "program": "The DFT code and UppASD 6.0.2", "known_error": "Our tests had too few crystals with such spins to give its error."}, "notes": ["These values belong to the calculated collinear order, which may well not be the real one, and another order would have others.", "The couplings are from the energies of collinear orders, with the relaxed crystal held. 14 runs were made, in cells of up to 24 atoms. The k-meshes have 12 to 18 points.", "The Curie–Weiss temperature is much rougher than an ordering temperature, and can have the wrong sign where couplings compete.", "With the same couplings, quantum spins S would have mean-field and Curie–Weiss temperatures (S + 1)/S times as large as these classical ones.", "With a U the couplings and magnons may still be too strong. Classical spins order too low, which can hide that in the temperature.", "The remaining notes are on the crystal's structure and ground state.", "With spin–orbit coupling a gap in r²SCAN+U is usually too narrow, so it needn't be nearer the real one than the gap without.", "r²SCAN+U can choose the wrong magnetic order, or give one to a crystal that really has none."], "caution": "Some of these results are doubtful; see the notes after them.", "structure": {"cell": {"a": 6.201, "b": 6.797, "c": 9.148, "alpha": 87.06, "beta": 88.55, "gamma": 89.04}, "sites": [["K", "1a", 0, 0, 0], ["Pu", "1b", 0, 0, 0.5], ["Sn", "2i", 0.5109, 0.4923, 0.2459], ["Cl", "2i", 0.2149, 0.8148, 0.2789], ["Cl", "2i", 0.2508, 0.3297, 0.4564], ["Cl", "2i", 0.2666, 0.877, 0.7225], ["Cl", "2i", 0.2698, 0.3654, 0.0552]], "relaxed_in": "r²SCAN+U (U = 1 eV on Pu)", "starting_structure": "a calculated one from the Alexandria database"}, "values": {"curie_temperature_K": null}, "ground_state": {"method": "r²SCAN+U", "program": "dft", "energy_above_hull_meV_per_atom": 41, "magnetic_order": "ferromagnetic", "kind_of_order_is_decided_in_this_method": false}, "notes_on_the_results": {"notes": ["Because of the f moments of Pu, none of the figures below is given as a value.", "They are fitted to E = −Σ J e·e over pairs of unit vectors, so a positive J favours parallel spins. There are 4 couplings, out to 9.1 Å, which take in those of longer bonds. Of the couplings, 1 is too small to tell from none, and taken as none. The fit misses the energies by 0.00 meV per spin, where those energies span 0.11 meV per spin. The spins are Pu 5.0 μB, by the orders' net moments. Spin–orbit coupling is left out, and the functional describes the f moments of Pu badly, so what follows may be far from the truth.", "The chief couplings in meV, each with the first atom's number of such neighbours: Pu–Pu −0.01 (2 at 6.20 Å), +0.04 (2 at 6.80 Å), +0.01 (2 at 9.12 Å).", "All of one atom's couplings add up to: Pu +0.08 meV.", "Cooled in UppASD, the model ends in a spiral or canted state, 0.01 meV per spin below this order. That gain is 12.9% of the cooled state's energy. In that state the Pu–Pu pairs at 6.20 Å that are parallel in this order have a mean cosine of −1.00, and the Pu–Pu pairs at 9.12 Å that are parallel in this order have a mean cosine of −1.00.", "In a classical Monte Carlo (UppASD) the cooled state orders at 0.07 K, against 0.34 K in mean field. That state isn't the collinear order that was calculated. In two directions or three the order has next to no stiffness against a slow twist, since its couplings are weak there, or cancel. The Monte Carlo's figure then rests on what little holds the order together, and on the shape of the sample that was simulated, so it isn't given as a value. Whether and where the real crystal orders would also depend on quantum fluctuations and on the anisotropy, which is left out. The Curie–Weiss temperature is +0.29 K for these classical spins.", "The remaining notes are on the crystal's structure and ground state.", "The ground state's moments on plutonium are the spins alone, without the orbital moments that spin–orbit coupling brings. The real moments on plutonium, and their order, may be quite different, or they may vanish.", "The magnetic order is undecided, since the lowest states are too close to rank with confidence."]}, "run_times": {"this_property": ["r²SCAN+U single point, 14 runs (24 atoms, spin-polarised): from 27 s (12 k-points) to 1.9 min (18 k-points) on 16 vCPUs, summing to 13 min.", "UppASD, classical Heisenberg Monte Carlo temperature scan with the model's ground state (1 spin and 3 couplings per cell, supercells of some thousands of spins): 59 s on 16 vCPUs (AMD EPYC).", "Together these used 3.8 vCPU-hours."]}}